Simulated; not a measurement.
{"series": "Ions by the loss of Me from GaMeBrₙ, in the gas", "what_changes": "the number of Br ligands, n", "about": "These values are gathered from the members' own records, and the series may have further members that aren't given here. A pair of members is compared in the methods that have both. The methods disagree on it if two put it in opposite orders, each by more than any stated margin, and it's otherwise too close to tell if one is within that margin. Signs are counted likewise. A percentage is null where the mean size is within the margin. Agreement between methods doesn't show that they're right.", "quantities": [{"quantity": "the threshold at 0 K of dissociative attachment, with the electron on what is lost, in eV", "methods_and_checks": ["A threshold is the least energy that an electron has to bring for the parts at rest, with no barrier or resonance calculated, and a negative one means that the step gives out energy. Single points in PySCF, in a triple-zeta basis with diffuse functions (quadruple zeta for CCSD(T)), on ωB97X-D3(BJ) structures, with a shared spin–orbit shift and, unless the value is vertical, zero-point energy. A member may never have been made. Each ion has the lowest form that any start reached. Other isomers weren't searched for, and may lie lower. Thresholds of attachment aren't checked against measurements."], "members": [{"member": "e⁻ + GaMe → Ga + CH3⁻", "ωB97M-V": 2.62, "PBE0-D3(BJ)": 2.68, "r²SCAN-D4": 2.62, "B2GP-PLYP-D3(BJ)": 2.68, "CCSD(T)": 2.61}, {"member": "e⁻ + GaMeBr → GaBr + CH3⁻", "ωB97M-V": 0.79, "PBE0-D3(BJ)": 1.0, "r²SCAN-D4": 1.02, "B2GP-PLYP-D3(BJ)": 0.89, "CCSD(T)": 0.78}, {"member": "e⁻ + GaMeBr2 → GaBr2 + CH3⁻", "ωB97M-V": 3.05, "PBE0-D3(BJ)": 3.08, "r²SCAN-D4": 2.99, "B2GP-PLYP-D3(BJ)": 3.11, "CCSD(T)": 3.1}], "agreement": {"margin": 0.05, "all methods": {"on_each_member's_sign": {"agree": 3, "disagree": 0}, "on_each_pair's_order": {"agree": 3, "disagree": 0}}, "PBE0-D3(BJ) against ωB97M-V": {"on_each_member's_sign": {"agree": 3, "disagree": 0}, "on_each_pair's_order": {"agree": 3, "disagree": 0}, "mean_difference": 0.1, "mean_absolute_difference_as_percent_of_the_mean_size": 4.6, "mean_absolute_difference_in_changes_between_members_as_percent_of_their_mean_size": 8.0}, "r²SCAN-D4 against ωB97M-V": {"on_each_member's_sign": {"agree": 3, "disagree": 0}, "on_each_pair's_order": {"agree": 3, "disagree": 0}, "mean_difference": 0.0567, "mean_absolute_difference_as_percent_of_the_mean_size": 4.5, "mean_absolute_difference_in_changes_between_members_as_percent_of_their_mean_size": 12.8}, "B2GP-PLYP-D3(BJ) against ωB97M-V": {"on_each_member's_sign": {"agree": 3, "disagree": 0}, "on_each_pair's_order": {"agree": 3, "disagree": 0}, "mean_difference": 0.0733, "mean_absolute_difference_as_percent_of_the_mean_size": 3.4, "mean_absolute_difference_in_changes_between_members_as_percent_of_their_mean_size": 1.8}, "CCSD(T) against ωB97M-V": {"on_each_member's_sign": {"agree": 3, "disagree": 0}, "on_each_pair's_order": {"agree": 3, "disagree": 0}, "mean_difference": 0.01, "mean_absolute_difference_as_percent_of_the_mean_size": 1.1, "mean_absolute_difference_in_changes_between_members_as_percent_of_their_mean_size": 2.7}}}, {"quantity": "the threshold at 0 K of dissociative ionisation, in eV", "methods_and_checks": ["A threshold is the least energy that an electron has to bring for the parts at rest, with no barrier or resonance calculated, and a negative one means that the step gives out energy. Single points in PySCF, in a triple-zeta basis with diffuse functions (quadruple zeta for CCSD(T)), on ωB97X-D3(BJ) structures, with a shared spin–orbit shift and, unless the value is vertical, zero-point energy. A member may never have been made. Each ion has the lowest form that any start reached. Other isomers weren't searched for, and may lie lower. The check that follows covers only the members that are marked as within it. On 16 measured thresholds of dissociative ionisation (of halomethanes, three hydrides and three carbonyls), ωB97M-V is off by a mean of 0.25 eV (2.1%), which passes the limit of 3% that was set beforehand, as do its trends."], "members": [{"member": "e⁻ + GaMe → Ga⁺ + CH3 + 2 e⁻", "ωB97M-V": 8.59, "PBE0-D3(BJ)": 8.64, "r²SCAN-D4": 8.66, "B2GP-PLYP-D3(BJ)": 8.58, "CCSD(T)": 8.64}, {"member": "e⁻ + GaMeBr → GaBr⁺ + CH3 + 2 e⁻", "ωB97M-V": 10.44, "PBE0-D3(BJ)": 10.44, "r²SCAN-D4": 10.44, "B2GP-PLYP-D3(BJ)": 10.38, "CCSD(T)": 10.46}, {"member": "e⁻ + GaMeBr2 → GaBr2⁺ + CH3 + 2 e⁻", "ωB97M-V": 10.93, "PBE0-D3(BJ)": 10.86, "r²SCAN-D4": 10.8, "B2GP-PLYP-D3(BJ)": 10.83, "CCSD(T)": 10.95}], "agreement": {"margin": 0.05, "all methods": {"on_each_member's_sign": {"agree": 3, "disagree": 0}, "on_each_pair's_order": {"agree": 3, "disagree": 0}}, "PBE0-D3(BJ) against ωB97M-V": {"on_each_member's_sign": {"agree": 3, "disagree": 0}, "on_each_pair's_order": {"agree": 3, "disagree": 0}, "mean_difference": -0.00667, "mean_absolute_difference_as_percent_of_the_mean_size": 0.4, "mean_absolute_difference_in_changes_between_members_as_percent_of_their_mean_size": 5.1}, "r²SCAN-D4 against ωB97M-V": {"on_each_member's_sign": {"agree": 3, "disagree": 0}, "on_each_pair's_order": {"agree": 3, "disagree": 0}, "mean_difference": -0.02, "mean_absolute_difference_as_percent_of_the_mean_size": 0.7, "mean_absolute_difference_in_changes_between_members_as_percent_of_their_mean_size": 8.5}, "B2GP-PLYP-D3(BJ) against ωB97M-V": {"on_each_member's_sign": {"agree": 3, "disagree": 0}, "on_each_pair's_order": {"agree": 3, "disagree": 0}, "mean_difference": -0.0567, "mean_absolute_difference_as_percent_of_the_mean_size": 0.6, "mean_absolute_difference_in_changes_between_members_as_percent_of_their_mean_size": 3.8}, "CCSD(T) against ωB97M-V": {"on_each_member's_sign": {"agree": 3, "disagree": 0}, "on_each_pair's_order": {"agree": 3, "disagree": 0}, "mean_difference": 0.03, "mean_absolute_difference_as_percent_of_the_mean_size": 0.3, "mean_absolute_difference_in_changes_between_members_as_percent_of_their_mean_size": 1.3}}}, {"quantity": "the threshold at 0 K of dissociative attachment, with the electron on what remains, in eV", "methods_and_checks": ["A threshold is the least energy that an electron has to bring for the parts at rest, with no barrier or resonance calculated, and a negative one means that the step gives out energy. Single points in PySCF, in a triple-zeta basis with diffuse functions (quadruple zeta for CCSD(T)), on ωB97X-D3(BJ) structures, with a shared spin–orbit shift and, unless the value is vertical, zero-point energy. A member may never have been made. Each ion has the lowest form that any start reached. Other isomers weren't searched for, and may lie lower. Thresholds of attachment aren't checked against measurements."], "members": [{"member": "e⁻ + GaMe → Ga⁻ + CH3", "note": "One determinant may give only part of the spin–orbit lowering of the free Ga⁻, so thresholds that produce it may be too high.", "ωB97M-V": 2.49, "PBE0-D3(BJ)": 2.27, "r²SCAN-D4": 2.07, "B2GP-PLYP-D3(BJ)": 2.46, "CCSD(T)": 2.41}, {"member": "e⁻ + GaMeBr → GaBr⁻ + CH3", "ωB97M-V": 0.55, "PBE0-D3(BJ)": 0.54, "r²SCAN-D4": 0.46, "B2GP-PLYP-D3(BJ)": 0.56, "CCSD(T)": 0.52}, {"member": "e⁻ + GaMeBr2 → GaBr2⁻ + CH3", "ωB97M-V": -0.06, "PBE0-D3(BJ)": -0.03, "r²SCAN-D4": -0.13, "B2GP-PLYP-D3(BJ)": -0.02, "CCSD(T)": -0.01}], "agreement": {"margin": 0.05, "all methods": {"on_each_member's_sign": {"agree": 2, "disagree": 0, "too_close_to_tell": 1}, "on_each_pair's_order": {"agree": 3, "disagree": 0}}, "PBE0-D3(BJ) against ωB97M-V": {"on_each_member's_sign": {"agree": 2, "disagree": 0, "too_close_to_tell": 1}, "on_each_pair's_order": {"agree": 3, "disagree": 0}, "mean_difference": -0.0667, "mean_absolute_difference_as_percent_of_the_mean_size": 8.4, "mean_absolute_difference_in_changes_between_members_as_percent_of_their_mean_size": 9.8}, "r²SCAN-D4 against ωB97M-V": {"on_each_member's_sign": {"agree": 3, "disagree": 0}, "on_each_pair's_order": {"agree": 3, "disagree": 0}, "mean_difference": -0.193, "mean_absolute_difference_as_percent_of_the_mean_size": 18.7, "mean_absolute_difference_in_changes_between_members_as_percent_of_their_mean_size": 13.7}, "B2GP-PLYP-D3(BJ) against ωB97M-V": {"on_each_member's_sign": {"agree": 2, "disagree": 0, "too_close_to_tell": 1}, "on_each_pair's_order": {"agree": 3, "disagree": 0}, "mean_difference": 0.00667, "mean_absolute_difference_as_percent_of_the_mean_size": 2.6, "mean_absolute_difference_in_changes_between_members_as_percent_of_their_mean_size": 2.7}, "CCSD(T) against ωB97M-V": {"on_each_member's_sign": {"agree": 2, "disagree": 0, "too_close_to_tell": 1}, "on_each_pair's_order": {"agree": 3, "disagree": 0}, "mean_difference": -0.02, "mean_absolute_difference_as_percent_of_the_mean_size": 5.2, "mean_absolute_difference_in_changes_between_members_as_percent_of_their_mean_size": 5.1}}}]}